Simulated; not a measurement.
{"film": "amorphous In₂O₃", "defect": "an oxygen vacancy", "method": "Plane-wave PAW DFT in VASP 6.6.1, with the potentials In_d, Ga_d_GW, Zn, O and H, at 450 eV, in a periodic amorphous cell of about 72 metal atoms, made self-consistent at the one k-point (¼, ¼, ¼). Each run begins with a rough one in PBEsol, which in a charged cell gives a BRMIX warning, as it starts from neutral atoms. Every run is a single point at a structure that r²SCAN relaxed in our DFT code, in a cell that a learned potential had quenched. A defect's structure is a minimum from a search about one site. It needn't be the lowest there, nor its charge the stable one. The cell has one defect for about 100 O, and a uniform background cancels any charge. Its O are matched to the perfect film's by the least movement, which also names any vacant site, and a distance from the defect is from the nearest of that site and its H. r²SCAN and LAK are meta-GGAs, and HSE06 is a screened hybrid. A shift is a core electron's binding energy, as XPS sees it, less its element's mean in the perfect cell. An initial-state shift has no hole, and is that of the depth of r²SCAN's 1s level, for the metals too. A shift with the hole comes from the cost in total energy of taking an electron from one atom's O 1s, In 3d, Ga 2p or Zn 2p shell and out of the cell, while the valence electrons relax, without spin, and the atoms and the other core electrons are held. That cost less the 1s level's depth is set against its mean over eight O, or two atoms of that metal, drawn at random from the perfect cell, and the difference is added to the initial-state shift. A defect's cell is aligned with the perfect one on the levels of the half of the atoms that lie furthest from the defect. The atoms described are any hydroxyl's O, the nearest metal to any H on metal and, where electrons are trapped, the nearby metal or pair of metals whose spheres gain most s electrons in r²SCAN. Beside an H, those must also match the metals that hold the electrons in our DFT code. If that leaves no O or no metal, the most changed one is added, which is that within 4 Å whose 1s level the defect moves most, up or down. In, Ga and Zn count as bonded to O within 2.65, 2.35 and 2.5 Å, and to H within 2.45, 2.2 and 2.25, and H to O within 1.3.", "film's_making": "The film is modelled by 7 cubic, periodic and stoichiometric cells of 180 atoms, with no surface and no hydrogen of their own. A learned potential cooled each from a melt, at 30 K/ps from 1,900 to 700 K, at no pressure. Most compositions were cooled more slowly, but those like this one then tend to crystallise. 5 more of this film's cells were dropped for beginning to crystallise. r²SCAN relaxed the cells to zero pressure, though a cube keeps a shear stress of about 1 GPa, and aged them: it put a vacancy (neutral, and +2) or a proton at each O, or a hydride beside each metal atom, relaxed, undid that and relaxed again, and kept any form that was over 0.04 eV lower with no O–O or metal–metal bond. A wider search can still find lower ones. A sputtered or ALD film isn't made so, and its structure may differ.", "known_errors": "An initial-state shift can have the wrong sign beside a defect: in our first 450 or so defects, r²SCAN's hole added 0.4 to 1.0 eV at a hydroxyl, and took 0.3 to 1.0 eV from a metal with trapped electrons, 0.2 ± 0.1 from a hydride's metal and 0.1 ± 0.2 from an O beside a vacancy. Beside a charged defect that was alone, with no free carriers, the shifts would be roughly 0.2 eV higher for each positive charge and lower for each negative one, which can be 100% of them, and that isn't added. The few drawn atoms leave the zero of the shifts with a hole unsure by about 0.04 eV, or 8% of a shift of 0.5 eV. In five defects' cells, a cutoff of 600 eV or four k-points moved r²SCAN's shifts by at most 0.01 eV, or 2% of their mean size. Between gases, such shifts were within about 5% of those of PySCF with all electrons, though each metal had only two or three gases. No larger cell was tried, and no second code has repeated a film.", "lab_check": "Against hydroxyls' measured O 1s shifts in eight crystalline hydroxides and oxyhydroxides, r²SCAN's were 14% (0.16 eV) off on average, mostly too small, which passes our bar of 25%. LAK's and HSE06's were 12% off. In amorphous InGaZnO₄, ZnGa₂O₄ and ZnAl₂O₄, seven separations of O 1s from a metal's line, less the same in that metal's own oxide, were 92% (0.23 eV) off in r²SCAN, which misses that bar, though the sources themselves scatter by 0.1 to 0.3 eV. The shifts of metal–metal bonds in GaSe and InSe had the right sign and were 33% too small, but are too few for a test. No shift at a vacancy or a hydride was checked.", "series": "XPS shifts: oxygen vacancies in amorphous In₂O₃", "cell": {"name": "cell 7, site 78", "atoms_with_no_defect": "In72 O108", "side_Å": 13.59, "film's_density_g/cm³": 6.77}, "charge": "0", "metals_about_the_vacant_site_in_the_perfect_film": "In4", "atoms_within_4_Å_of_the_defect_or_described_below,_by_their_numbers_in_this_cell,_xyz_in_Å": "the vacant site: 0.00 0.00 0.00; In 3: 0.66 1.35 -0.81; In 68: 1.32 0.19 1.74; In 44: -0.80 -1.77 -1.14; O 96: 0.27 -0.30 -2.29; In 21: -2.06 -0.37 1.61; O 126: -0.58 -2.46 0.85; O 72: 0.31 2.51 1.01; O 153: -0.43 -0.07 2.85; O 119: -2.84 -0.97 -0.20; O 140: -2.74 1.63 0.93; O 159: 2.64 1.96 -0.73; O 160: 0.06 2.54 -2.42; O 108: 3.14 -0.84 1.67; O 133: -2.63 1.26 -2.41; In 19: -0.94 0.98 -3.54; O 74: 0.54 -3.56 -1.39; In 67: -3.80 0.93 -0.78", "about_this_form": ["In r²SCAN this form's highest filled level lies over the conduction edge or within 0.3 eV of it, so in a larger cell the band may take its electrons.", "The film doesn't go back once this defect is undone, so its changes include a lasting rearrangement."], "atoms": [{"line": "O 1s of atom 96", "is": "the most changed O within 4 Å", "neighbours_(and_how_many_O_each_metal_has)": "In at 2.15 Å (5 O), In at 2.16 Å (6 O), In at 2.25 Å (4 O), In at 2.34 Å (5 O)", "from_the_defect_Å": 2.33, "in_the_perfect_film": "In at 2.10 Å (6 O), In at 2.18 Å (5 O), In at 2.21 Å (5 O), In at 2.24 Å (6 O)", "moved_from_there_Å": 0.53, "initial-state_shift_in_r²SCAN_eV": 0.57, "of_which_the_change_from_the_perfect_film_eV": 0.4, "shift_with_the_hole_eV": {"r²SCAN": 0.16, "LAK": 0.12, "HSE06": 0.13}}, {"line": "In 3d of atom 68", "is": "a metal with a share of the trapped electrons", "neighbours": "O at 2.09, 2.09, 2.14 and 2.63 Å; nearest metal In at 2.88 Å", "from_the_defect_Å": 2.19, "in_the_perfect_film": "O at 2.14, 2.17, 2.18, 2.18, 2.20 and 2.38 Å; nearest metal In at 3.11 Å", "moved_from_there_Å": 0.41, "s_electrons_gained_in_r²SCAN": 0.13, "initial-state_shift_in_r²SCAN_eV": 0.57, "of_which_the_change_from_the_perfect_film_eV": 0.6, "shift_with_the_hole_eV": {"r²SCAN": -0.3, "LAK": -0.33, "HSE06": -0.42}}, {"line": "In 3d of atom 3", "is": "a metal with a share of the trapped electrons", "neighbours": "O at 2.08, 2.08, 2.19 and 2.25 Å; nearest metal In at 2.88 Å", "from_the_defect_Å": 1.7, "in_the_perfect_film": "O at 2.03, 2.07, 2.12, 2.16 and 2.21 Å; nearest metal In at 3.03 Å", "moved_from_there_Å": 0.98, "s_electrons_gained_in_r²SCAN": 0.07, "initial-state_shift_in_r²SCAN_eV": 0.24, "of_which_the_change_from_the_perfect_film_eV": 0.53, "shift_with_the_hole_eV": {"r²SCAN": -0.49, "LAK": -0.56, "HSE06": -0.61}}], "other_atoms_within_4_Å": {"columns": "the atom (and its neighbours), its distance from the defect in Å, its initial-state shift in r²SCAN, and the change in that from the perfect film, in eV", "rows": ["In 44 (5 O, was 6 O) 2.25 0.43 0.31", "In 21 (5 O, was 6 O) 2.64 0.51 0.31", "O 126 (In3) 2.67 0.03 0.38", "O 72 (In4) 2.72 -0.08 0.06", "O 153 (In4) 2.88 0.63 0.19", "O 119 (In4) 3.01 0.38 0.27", "O 140 (In4) 3.33 0.40 0.15", "O 159 (In3) 3.37 -0.33 -0.05", "O 160 (In3) 3.51 -0.14 -0.04", "O 108 (In4) 3.65 0.04 -0.03", "O 133 (In3) 3.79 -0.09 -0.05", "In 19 (6 O) 3.80 -0.25 -0.02", "O 74 (In4) 3.86 0.25 -0.05", "In 67 (5 O) 3.99 0.04 -0.06"]}, "initial-state_shifts_in_r²SCAN_of_the_cell's_107_O": {"mean_change_from_the_perfect_film_of_the_11_within_4_Å_eV": 0.11, "greatest_eV": {"here": 0.89, "at_the_same_sites_in_the_perfect_film": 0.82}, "number_over_+0.8_eV": {"here": 1, "at_the_same_sites_in_the_perfect_film": 1}}, "mean_seconds_for_one_hole_on_16_vCPUs,_with_the_last_two_starting_from_r²SCAN's_orbitals": {"the start in PBEsol": 231, "r²SCAN": 328, "LAK": 516, "HSE06": 2286}, "run_times": ["r²SCAN ground state, with core levels and field gradients, in VASP, 2 runs (179 to 180 atoms): 506 to 602 s each on 16 vCPUs (AMD EPYC, Intel Xeon).", "single points with a core hole in r²SCAN, then LAK, then HSE06, in VASP, 3 runs (179 atoms): 2,457 to 4,276 s each on 16 vCPUs (AMD EPYC).", "LAK ground state, with core levels and field gradients, in VASP (179 atoms): 505 s on 16 vCPUs (AMD EPYC).", "HSE06 ground state, with core levels and field gradients, in VASP (179 atoms): 3,494 s on 16 vCPUs (AMD EPYC)."]}